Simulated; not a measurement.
{"material": "amorphous SiO₂/largely crystalline HfO₂ with an oxide layer of 75% Zr and 25% Dy", "family": "dipole layers between amorphous silica and largely crystalline hafnia", "design": {"dopant": "Dy", "codopant": "Zr", "share": 75}, "added_cations_1e14_per_cm2": {"Dy": 1.81, "Zr": 5.44}, "method": "Learned potentials made this structure. NEP89 quenched the two films, and PET-MAD relaxed them, and then, with every mass set to 25 u, melted the middle of the stack at 5000 K, held it at 3200 K for 4.5 ps, cooled it to 1400 K in 9 ps and then to 100 K, and relaxed it. r²SCAN in our DFT code at 500 eV (PAW, Γ point, dipole correction) then relaxed it for up to 12 steps, towards 0.12 eV/Å. Atoms tagged 0 stayed where the potentials put them, and those tagged 2 moved as one body. The undoped stacks' and crystalline oxides' values were calculated beforehand in our DFT code, with the same PAW files. A threshold shift is the vacuum step of a blank, which is the same stack with a layer of HfO₂, less this stack's. The learned potential is poor for open 4f shells, so it melted Y in place of Dy, and only the DFT relaxation tells the two apart. There Dy is trivalent, with its 4f electrons held in the core, so their levels are left out of the gap.", "check_against_measurements": "This method missed its check: for six elements, differences between mean shifts were 0.32 V off, where 0.25 was allowed and predicting no change gives 0.44. That supports a large change's direction, and not its size. The other quantities are unchecked. Measured with Dy alone, in other stacks: about −0.25 V from a 1 nm cap, of which an unknown share reached the interface (Van Elshocht et al., Journal of Vacuum Science and Technology B 27, 209, 2009). No measured shift was compared for Zr.", "limits": "There is no silicon channel, gate metal or fixed charge, and the layer was put at the interface by hand. The potentials have no explicit long-range electrostatics. PET-MAD's energies favour large dipoles more than r²SCAN's do, so it probably exaggerates differences between layers. The slab's free faces can set its gap. The melt's height is fixed by an assumed volume for each oxide, which the added thickness mostly repeats.", "note": "This is one small glass. Its step scatters from glass to glass by 0.6 to 1.2 V, depending on the layer, so only the mean of many is a prediction. A state's shares are as our DFT code divides it among the atoms, and another division would give other shares.", "caution": "Some of these results are doubtful; see the notes after them.", "zero_of_the_shifts": "The blank only adds HfO₂ to HfO₂, which should shift nothing, yet its vacuum step lies 0.26 ± 0.05 V from that of the stack with no layer, for an unknown cause. So the zero of these shifts is unsure by about that much, and those from the blank were mostly more negative than the measured ones. This layer's mean shift is negative from the blank and positive from the stack with no layer, so the calculation doesn't show which way it moves a threshold.", "threshold_shift_of_all_cells_V": {"mean": -0.199, "standard_error": 0.063, "cells": 128, "mean_from_the_stack_with_no_layer": 0.065}, "r2SCAN": {"vacuum_step_hafnia_less_silica_eV": -0.785, "slab_gap_eV": 3.885, "highest_filled_state_shares": {"Si": 0.0, "O": 0.95, "Hf": 0.05, "Zr": 0.0, "Dy": 0.0}, "lowest_empty_state_shares": {"Si": 0.01, "O": 0.34, "Hf": 0.09, "Zr": 0.56, "Dy": 0.0}, "threshold_shift_V": -0.066, "largest_force_left_eV_per_angstrom": 0.097, "dopants": {"Dy": {"effective_coordination_number": 5.48, "oxygen_bond_angstrom": 2.211, "share_of_its_oxygens_on_Si": 0.5, "share_of_its_oxygens_on_Hf": 0.5}, "Zr": {"effective_coordination_number": 5.0, "oxygen_bond_angstrom": 2.069, "share_of_its_oxygens_on_Si": 0.31, "share_of_its_oxygens_on_Hf": 0.69}}, "Si_O_Si_bridges": 42, "oxygens_on_one_Si": 12, "O_O_bonds": 0}, "structure_from_the_learned_potentials": {"cell_angstrom": [10.5, 10.5, 29.0], "elements": "Si O Si O O O O O O Si O O O O Si Si O Si O Si O O O O Si O Si Si O O Si O O Si Si Si O O O Si O Si O O O Si Si Si Si O O O O O O O O O O O Si Si O O Si O O Si O O O O O O O Hf Hf O O Hf O O O Hf O O Hf O Hf O O Hf O Hf O O Hf Hf O O Hf O O Hf O O O O Hf Hf Hf O O O O O Hf O Hf O O O O O O O O Hf Hf O O O Hf Hf Hf O O O O O O Hf Hf O O Zr Zr O Dy O Zr O Dy O O O Zr O O O O O Zr O O Zr O", "tags": "00010100001101010001111001111001111101100101001000011001000111011110001111212111112121212121211111221211212122221112212222211211122122121222122211111111111111111111111", "positions_angstrom": [[9.522, 5.212, 6.384], [1.116, 10.161, 7.594], [8.882, 2.516, 6.377], [3.964, 7.118, 12.502], [2.77, 6.05, 5.552], [8.396, 3.138, 12.561], [8.828, 3.955, 5.6], [6.67, 3.954, 8.95], [2.35, 8.626, 5.669], [1.227, 9.735, 6.005], [8.59, 5.844, 12.361], [0.016, 1.062, 15.216], [7.623, 1.512, 6.11], [4.494, 8.223, 10.12], [9.323, 7.994, 6.324], [3.415, 4.435, 9.116], [2.025, 3.406, 5.289], [4.542, 7.228, 8.835], [2.175, 1.933, 7.34], [2.271, 0.194, 11.434], [8.922, 1.582, 10.429], [0.922, 2.017, 9.444], [2.558, 1.835, 11.583], [5.944, 7.46, 8.016], [6.15, 8.318, 6.636], [3.517, 9.752, 12.078], [9.04, 7.02, 11.439], [9.675, 8.017, 9.405], [2.337, 0.026, 9.778], [8.635, 5.38, 7.752], [1.447, 2.0, 5.882], [7.427, 10.102, 10.767], [6.033, 2.122, 10.826], [7.474, 9.329, 12.192], [9.254, 3.018, 11.213], [1.556, 2.832, 10.717], [1.71, 0.561, 5.162], [4.227, 3.075, 9.273], [3.044, 1.298, 18.086], [3.375, 7.465, 6.12], [9.518, 6.581, 5.541], [4.989, 4.036, 17.691], [7.717, 8.217, 6.216], [4.304, 5.747, 9.45], [3.365, 7.484, 7.745], [2.111, 4.739, 6.265], [4.009, 6.399, 13.979], [8.258, 4.146, 8.727], [6.875, 0.624, 7.276], [3.033, 4.495, 7.561], [9.944, 7.774, 7.83], [5.977, 8.731, 12.322], [0.299, 3.129, 11.672], [5.924, 9.937, 6.728], [8.842, 2.826, 7.975], [9.803, 9.615, 9.745], [4.935, 7.755, 5.665], [0.576, 4.932, 6.764], [10.242, 9.147, 5.635], [10.492, 7.209, 10.618], [8.561, 0.157, 9.717], [5.766, 2.664, 9.38], [5.98, 1.523, 8.268], [8.232, 7.436, 10.03], [4.478, 8.439, 11.714], [8.993, 4.217, 10.15], [7.863, 10.403, 13.383], [1.67, 0.915, 8.492], [10.326, 1.927, 6.005], [8.086, 10.448, 8.121], [2.206, 4.223, 10.188], [5.529, 6.165, 14.506], [5.756, 3.547, 13.576], [0.01, 8.079, 17.608], [1.503, 4.719, 23.834], [1.452, 4.844, 17.875], [8.508, 6.164, 22.304], [6.296, 9.841, 19.361], [8.86, 8.87, 19.565], [10.088, 7.214, 19.675], [1.514, 6.453, 20.127], [2.599, 6.576, 17.712], [6.751, 2.328, 21.828], [10.282, 2.11, 19.651], [1.496, 2.276, 23.771], [4.499, 3.345, 16.294], [3.251, 3.571, 23.41], [1.254, 3.562, 19.481], [6.753, 3.578, 23.414], [1.513, 1.141, 20.232], [5.006, 9.97, 23.83], [3.368, 7.215, 19.524], [10.25, 7.571, 21.813], [3.02, 2.419, 19.734], [8.574, 1.11, 20.211], [1.004, 3.156, 16.737], [9.302, 6.261, 16.605], [6.954, 0.24, 15.633], [6.756, 10.298, 22.017], [8.508, 9.976, 23.828], [4.401, 10.089, 18.516], [3.256, 5.042, 22.018], [3.567, 4.135, 18.58], [6.806, 7.808, 19.586], [10.252, 10.297, 22.007], [2.558, 9.696, 16.473], [3.25, 2.321, 21.822], [7.721, 7.389, 17.733], [5.006, 0.913, 22.308], [10.256, 8.825, 23.396], [1.503, 0.91, 22.296], [10.244, 2.325, 21.816], [10.134, 5.571, 18.389], [7.876, 6.692, 15.294], [8.364, 6.419, 20.217], [8.504, 2.283, 23.78], [5.006, 6.161, 22.307], [8.662, 9.613, 15.803], [3.257, 8.824, 23.4], [6.766, 7.576, 21.822], [3.259, 7.57, 21.818], [3.258, 10.294, 22.01], [5.0, 4.722, 23.838], [0.014, 0.766, 17.924], [0.73, 5.984, 16.055], [1.505, 7.528, 23.766], [5.167, 6.59, 20.187], [1.707, 7.764, 16.214], [9.305, 2.554, 16.416], [8.515, 7.532, 23.779], [6.755, 5.049, 22.025], [5.098, 0.238, 16.71], [8.504, 0.917, 22.302], [1.505, 6.156, 22.3], [6.818, 1.45, 19.336], [4.998, 2.279, 23.784], [8.945, 4.409, 15.825], [5.011, 7.529, 23.777], [8.505, 4.726, 23.835], [10.254, 5.043, 22.014], [5.998, 3.058, 18.492], [6.761, 8.826, 23.406], [10.251, 3.572, 23.406], [1.506, 9.97, 23.821], [2.958, 9.077, 19.384], [10.115, 10.029, 13.939], [6.121, 7.152, 16.309], [5.622, 5.451, 17.305], [7.54, 4.896, 13.96], [7.653, 0.708, 17.572], [4.097, 9.984, 15.05], [5.065, 8.081, 18.061], [6.726, 1.791, 12.721], [7.77, 2.016, 15.212], [5.348, 0.873, 14.219], [3.372, 7.596, 14.975], [4.078, 3.118, 14.448], [8.806, 8.4, 12.392], [0.559, 8.6, 14.764], [3.268, 4.951, 14.048], [5.837, 8.911, 15.234], [0.948, 10.363, 12.356], [1.723, 1.211, 16.517], [9.024, 2.943, 18.329], [2.913, 1.368, 14.898], [9.2, 9.728, 17.774], [4.802, 1.172, 20.034]]}, "structure_after_r2SCAN": {"cell_angstrom": [10.5, 10.5, 29.0], "elements": "Si O Si O O O O O O Si O O O O Si Si O Si O Si O O O O Si O Si Si O O Si O O Si Si Si O O O Si O Si O O O Si Si Si Si O O O O O O O O O O O Si Si O O Si O O Si O O O O O O O Hf Hf O O Hf O O O Hf O O Hf O Hf O O Hf O Hf O O Hf Hf O O Hf O O Hf O O O O Hf Hf Hf O O O O O Hf O Hf O O O O O O O O Hf Hf O O O Hf Hf Hf O O O O O O Hf Hf O O Zr Zr O Dy O Zr O Dy O O O Zr O O O O O Zr O O Zr O", "tags": "00010100001101010001111001111001111101100101001000011001000111011110001111212111112121212121211111221211212122221112212222211211122122121222122211111111111111111111111", "positions_angstrom": [[9.522, 5.212, 6.384], [1.116, 10.161, 7.594], [8.882, 2.516, 6.377], [3.864, 7.093, 12.238], [2.77, 6.05, 5.552], [8.421, 3.196, 12.526], [8.828, 3.955, 5.6], [6.67, 3.954, 8.95], [2.35, 8.626, 5.669], [1.227, 9.735, 6.005], [8.619, 5.839, 12.246], [-0.058, 1.079, 14.909], [7.623, 1.512, 6.11], [4.457, 8.331, 10.006], [9.323, 7.994, 6.324], [3.412, 4.455, 9.114], [2.025, 3.406, 5.289], [4.542, 7.228, 8.835], [2.175, 1.933, 7.34], [2.283, 0.215, 11.392], [8.906, 1.583, 10.465], [0.912, 2.006, 9.446], [2.591, 1.859, 11.555], [5.944, 7.46, 8.016], [6.15, 8.318, 6.636], [3.527, 9.77, 12.067], [9.076, 7.032, 11.372], [9.703, 8.063, 9.389], [2.398, 0.059, 9.743], [8.635, 5.38, 7.752], [1.447, 2.0, 5.882], [7.396, 10.077, 10.667], [5.992, 2.074, 10.772], [7.417, 9.297, 12.079], [9.291, 3.04, 11.203], [1.567, 2.84, 10.698], [1.71, 0.561, 5.162], [4.216, 3.092, 9.25], [2.962, 1.313, 17.746], [3.375, 7.465, 6.12], [9.518, 6.581, 5.541], [4.909, 4.013, 17.322], [7.717, 8.217, 6.216], [4.307, 5.761, 9.467], [3.365, 7.484, 7.745], [2.111, 4.739, 6.265], [3.908, 6.372, 13.711], [8.258, 4.146, 8.727], [6.875, 0.624, 7.276], [3.033, 4.495, 7.561], [9.944, 7.774, 7.83], [5.952, 8.644, 12.185], [0.33, 3.128, 11.675], [5.924, 9.937, 6.728], [8.842, 2.826, 7.975], [9.829, 9.661, 9.726], [4.935, 7.755, 5.665], [0.576, 4.932, 6.764], [10.242, 9.147, 5.635], [10.531, 7.26, 10.584], [8.565, 0.175, 9.7], [5.748, 2.669, 9.357], [5.98, 1.523, 8.268], [8.264, 7.46, 9.974], [4.44, 8.448, 11.599], [9.047, 4.213, 10.114], [7.788, 10.383, 13.245], [1.67, 0.915, 8.492], [10.326, 1.927, 6.005], [8.086, 10.448, 8.121], [2.195, 4.239, 10.173], [5.435, 6.182, 14.215], [5.684, 3.572, 13.301], [-0.059, 8.103, 17.307], [1.421, 4.749, 23.47], [1.364, 4.87, 17.511], [8.427, 6.194, 21.94], [6.15, 9.817, 19.093], [8.765, 8.867, 19.257], [9.999, 7.207, 19.324], [1.429, 6.454, 19.764], [2.537, 6.569, 17.371], [6.67, 2.358, 21.464], [10.208, 2.145, 19.29], [1.415, 2.306, 23.408], [4.385, 3.323, 15.937], [3.17, 3.601, 23.046], [1.171, 3.586, 19.109], [6.671, 3.608, 23.051], [1.429, 1.177, 19.874], [4.924, 10.0, 23.467], [3.284, 7.221, 19.181], [10.168, 7.601, 21.449], [2.936, 2.45, 19.376], [8.501, 1.138, 19.848], [0.954, 3.188, 16.357], [9.243, 6.361, 16.24], [6.856, 0.234, 15.425], [6.674, 10.328, 21.654], [8.427, 10.006, 23.465], [4.289, 10.091, 18.202], [3.174, 5.072, 21.655], [3.499, 4.145, 18.219], [6.719, 7.808, 19.259], [10.171, 10.327, 21.643], [2.466, 9.713, 16.113], [3.169, 2.351, 21.459], [7.626, 7.42, 17.404], [4.925, 0.943, 21.945], [10.174, 8.855, 23.033], [1.422, 0.94, 21.932], [10.163, 2.355, 21.453], [10.037, 5.595, 18.012], [7.78, 6.78, 14.97], [8.278, 6.412, 19.859], [8.423, 2.313, 23.416], [4.925, 6.191, 21.943], [8.615, 9.63, 15.558], [3.176, 8.854, 23.037], [6.685, 7.606, 21.458], [3.178, 7.6, 21.454], [3.176, 10.324, 21.646], [4.918, 4.752, 23.475], [-0.021, 0.793, 17.596], [0.668, 6.006, 15.718], [1.424, 7.558, 23.402], [5.084, 6.585, 19.832], [1.648, 7.781, 15.936], [9.286, 2.648, 16.025], [8.434, 7.562, 23.415], [6.674, 5.079, 21.661], [4.984, 0.233, 16.419], [8.422, 0.947, 21.938], [1.424, 6.186, 21.936], [6.703, 1.439, 19.042], [4.917, 2.309, 23.42], [8.864, 4.498, 15.483], [4.93, 7.559, 23.413], [8.424, 4.756, 23.472], [10.173, 5.073, 21.651], [5.909, 3.02, 18.12], [6.68, 8.856, 23.043], [10.17, 3.602, 23.042], [1.425, 10.0, 23.457], [2.819, 9.068, 19.001], [10.0, 9.98, 13.746], [6.021, 7.176, 16.02], [5.57, 5.42, 16.945], [7.416, 4.945, 13.761], [7.522, 0.615, 17.344], [4.011, 9.999, 14.712], [4.954, 8.08, 17.724], [6.779, 1.821, 12.634], [7.676, 2.021, 14.988], [5.294, 0.901, 13.976], [3.289, 7.581, 14.685], [3.981, 3.085, 14.082], [8.78, 8.41, 12.306], [0.413, 8.508, 14.507], [3.168, 4.932, 13.74], [5.764, 8.938, 14.952], [0.937, 10.364, 12.224], [1.653, 1.229, 16.187], [8.974, 2.946, 17.923], [2.831, 1.328, 14.552], [9.146, 9.777, 17.515], [4.69, 1.186, 19.698]]}, "notes_on_the_results": {"known_limit": "Where our DFT code holds a lanthanide's 4f shell in the core, it uses pslibrary's PAW files with an added f projector. That projector was set by agreement with VASP, so a repeat in VASP isn't wholly independent. "}, "run_times": ["melt and quench of 2 cells with the learned potential PET-MAD, 64 runs (167 atoms): 2,020 to 5,222 s each on 4 vCPUs (AMD EPYC, Intel Xeon).", "r²SCAN relaxation in our DFT code, 128 runs (167 atoms): 122 to 805 s each on 16 vCPUs (AMD EPYC, Intel Xeon).", "HSE06 single point in our DFT code, 4 runs (167 atoms): 458 to 646 s each on 16 vCPUs (AMD EPYC)."]}